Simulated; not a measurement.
{"formula": "Ta4FeRh", "space_group": "P4/mcc", "property": "magnetic ground state among collinear orders", "method": {"name": "r²SCAN", "program": "dft", "known_error": "On metals of V to Ni other than oxides and halides in our tests, it told rightly whether a magnet has a net moment or is an antiferromagnet in 82 of 96, made strong magnets' net moments 14% too large on average, and gave moments to 13 of 22 that have no magnetic order. Its competing phases and elements may have used any of our builds. Put on one zero, their energies agreed within 0.13 meV per atom in nine of ten, but about one magnetic run in fifty ended in another state."}, "notes": ["The moments are spins alone, and a site's is that within a sphere whose radius is about 0.4 of its atom's shortest bond.", "The values with spin–orbit coupling rest on a further run, with no atom moved and the spins started along c. All the others leave it out.", "The polarisation is averaged over about 0.1 eV.", "Moments that are too large can reverse the polarisation's sign, as they do in iron.", "r²SCAN puts the magnetic metals Cr, Fe and Co too low in energy beside many of their compounds, so one that has been made can seem unstable, most of all where that element is among its competing phases.", "In our tests r²SCAN made most magnetic metals' net moments too large, a few by over half. A weak moment can be several times too large, and even a large one may not be real."], "caution": "Some of these results are doubtful; see the notes after them.", "structure": {"cell": {"a": 6.202, "c": 5.085}, "sites": [["Ta", "8m", 0.1525, 0.3336, 0], ["Fe", "2a", 0, 0, 0.25], ["Rh", "2c", 0.5, 0.5, 0.25]], "relaxed_in": "r²SCAN", "starting_structure": "a calculated one from the Alexandria database"}, "values": {"magnetic_order": "ferromagnetic", "kind_of_order_is_decided_in_this_method": true, "net_moment_μB_per_formula_unit": 0.79, "magnetisation_T": 0.094, "site_moments_μB": {"Ta": -0.08, "Fe": 1.39, "Rh": -0.04}, "spin_polarisation_at_fermi_level_percent": 2, "with_spin_orbit": {"sizes_of_spin_moments_μB": {"Fe": 1.38}, "net_spin_moment_μB_per_formula_unit": 0.83}, "without_it_on_the_same_k_points": {"sizes_of_spin_moments_μB": {"Fe": 1.4}, "net_spin_moment_μB_per_formula_unit": 0.84}, "list_of_orders": [{"order": "parallel spins", "energy_meV_per_magnetic_atom": 0}, {"order": "spins opposed in none of the Fe–Fe pairs at 2.54 Å and half at 6.20 Å", "energy_meV_per_magnetic_atom": 6.8}, {"order": "spins opposed in none of the Fe–Fe pairs at 2.54 Å and 3/4 at 6.20 Å", "energy_meV_per_magnetic_atom": 11.5}, {"order": "spins opposed in none of the Fe–Fe pairs at 2.54 Å and all at 6.20 Å", "energy_meV_per_magnetic_atom": 15.2}, {"order": "spins opposed in all of the Fe–Fe pairs at 2.54 Å and half at 6.20 Å (0.3 μB on Fe)", "energy_meV_per_magnetic_atom": 93}]}, "ground_state": {"method": "r²SCAN", "program": "dft", "energy_above_hull_meV_per_atom": 108}, "notes_on_the_results": {"notes": ["By their coarse meshes of k-points, the list's energies can be several meV off.", "This is the lowest state found from 16 collinear starts. The list's distances and energies, per Fe, are from rougher runs with fewer k-points, on the structure relaxed from parallel spins. The list leaves out further states, from +77 up."]}}